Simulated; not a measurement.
{"formula": "Tl3ThF7", "space_group": "Cmcm", "property": "lattice thermal conductivity", "of": {"temperature_K": 600}, "method": {"name": "the phonons' Boltzmann equation with three-phonon, four-phonon and isotope scattering, and wave-like tunnelling between branches, on forces from r²SCAN", "program": "The DFT code, phono3py 4.13 and FourPhonon 1.3, with our own scripts for the force constants", "known_error": "In our tests near 300 K, some in PBEsol, crystals that were too anharmonic for this method or had imaginary modes came out at 0.3 to 4 times the measured value."}, "notes": ["An element's sites are numbered in the order in which the structure lists them.", "Wavevectors q are in the reciprocal axes of the conventional cell. After ≡ comes the shortest equivalent one.", "The vibrations are calculated without spin–orbit coupling, which can shift them with such heavy atoms.", "The remaining notes are on the crystal's structure and ground state.", "Without spin–orbit coupling, the gap in r²SCAN of a halide of Tl or Pb is typically about 10% too narrow.", "With spin–orbit coupling a gap in r²SCAN is usually too narrow, so it needn't be nearer the real one than the gap without."], "caution": "Some of these results are doubtful; see the notes after them.", "values": {"conductivity_W_per_m_K": null}, "structure": {"cell": {"a": 9.713, "b": 19.079, "c": 8.471}, "sites": [["Tl", "8f", 0, 0.1365, 0.0351], ["Tl", "8g", 0.1888, 0.9839, 0.25], ["Tl", "8g", 0.2309, 0.7577, 0.25], ["Th", "8f", 0, 0.3919, 0.5007], ["F", "4a", 0, 0, 0], ["F", "4c", 0, 0.323, 0.25], ["F", "4c", 0, 0.4514, 0.25], ["F", "4c", 0, 0.8608, 0.25], ["F", "8e", 0.3676, 0, 0], ["F", "8f", 0, 0.2766, 0.5664], ["F", "8g", 0.1281, 0.6054, 0.25], ["F", "16h", 0.2262, 0.3652, 0.0582]], "relaxed_in": "r²SCAN", "starting_structure": "a measured one from the Crystallography Open Database"}, "ground_state": {"method": "r²SCAN", "program": "dft", "energy_above_hull_meV_per_atom": 0, "magnetic_order": "none"}, "notes_on_the_results": {"notes": ["The conductivity isn't settled, since in displacements as large as thermal motion's at 600 K the cubic forces are 30.6% of the harmonic ones, and we trust force constants of the lattice at rest only up to 30%. The fitted force constants give no imaginary phonon.", "Its phonons' widths are on average 51.2% of their frequencies, counting none as over 100%, where we trust this perturbation theory only up to 8%. Without four-phonon scattering, whose calculated rates are unsure once they are so high, the mean width would be 23.0%. The solution itself came to 0.43 W/(m K), as a mean over directions. That and the figures below may be far off, and count as no values. In our tests, crystals that were too anharmonic mostly came out at 0.4 to 0.9 times their measured conductivities, but CuI at 4 times. The force constants were fitted to the forces in 36 randomly displaced supercells, with Born charges found by perturbation theory with r²SCAN.", "By direction, the solution came to 0.43 W/(m K) along a, 0.42 along b and 0.46 along c.", "The heat capacity is 2.28 MJ/(m³ K). In displacements as large as classical thermal motion's, the cubic forces are 31% of the harmonic ones. The strongest bonds set that figure, which says little of a loosely held atom. Over all the modes, most of which carry little heat, the phonons' widths are on average 51.2% of their frequencies, and would be 23.0% without four-phonon scattering. Four-phonon collisions make 44% of the scattering of those that carry the heat.", "Half of the heat is carried by phonons below 80 cm⁻¹, and nine tenths below 352, in a spectrum that reaches 472 and whose widest gap runs from 396 to 438. Half is carried by free paths of over 0.14 nm, in modes that hold 4.5% of the heat capacity. Half is carried by phonons that are faster than 0.96 km/s, and half by those that live longer than 0.15 ps. These medians follow whichever modes still carry the heat, so more scattering can raise them.", "By frequency, in steps of 50 cm⁻¹ from zero, the shares of the heat are 37, 19, 6, 7, 7, 7, 6 and 8%, with 2% above 400. By branch, counted from the lowest at each wavevector, the first 6 carry 4, 16, 3, 1, 4 and 0%, and the other 126 together 71%.", "These are the 8 modes with the largest shares of the heat on this mesh of 90 wavevectors, each with its number of equivalent wavevectors, its frequency, speed and lifetime, and their joint share: branch 2 at q = (0, 1/3, 0), ×2, 9 cm⁻¹, 1.4 km/s, 10 ps, 8.6%; branch 5 at q = (0, 0, 1/5), ×2, 25 cm⁻¹, 2.4 km/s, 0.93 ps, 3.5%; branch 2 at q = (1/3, 1/3, 0), ×4, 16 cm⁻¹, 0.97 km/s, 1.9 ps, 2.8%; branch 1 at q = (0, 0, 1/5), ×2, 10 cm⁻¹, 1.2 km/s, 2.7 ps, 2.6%; branch 2 at q = (1/3, 0, 0), ×2, 14 cm⁻¹, 1.1 km/s, 2.3 ps, 2.5%; branch 3 at q = (0, 1/3, 0), ×2, 15 cm⁻¹, 2.2 km/s, 1.1 ps, 2.2%; branch 128 at q = (1/3, 2/3, 1/5), ×8, 378 cm⁻¹, 2.2 km/s, 0.15 ps, 1.2%; branch 128 at q = (1/3, 1/3, 1/5), ×8, 382 cm⁻¹, 2.4 km/s, 0.12 ps, 1.1%. The modes nearest Γ also stand for the longer waves that the mesh misses, so their shares, and those of the lowest frequencies, depend on the mesh. The four-phonon rates are sampled at random, so the lifetime and share of a mode that is scattered mostly that way can be far off.", "It would be 9% higher without four-phonon scattering, the same with one isotope of each element, and the same by relaxation times. Tunnelling between modes gives 93% of it, or 0.40 W/(m K), which is left out of the shares of the heat above. In grains of 100 nm, whose walls scatter every phonon, it is 0.43 W/(m K), or 100% as much. That includes 0.40 W/(m K) of tunnelling, which was calculated again with the walls' scattering added to the modes' widths. Of the heat in those grains, tunnelling aside, half is carried below 82 cm⁻¹ and nine tenths below 353, and the lowest three branches carry 23%. With tunnelling, the conductivity within such a grain is 0.43 W/(m K) along a, 0.42 along b and 0.46 along c. Tunnelling isn't calculated again for the mean values without four-phonon scattering and with one isotope of each element, but is held at 0.40 W/(m K).", "By the fitted force constants, the lowest optical mode at Γ is 21 cm⁻¹, with 84% of its kinetic energy on Tl (62% on Tl3 and 17% on Tl2) and 12% on F; and the lowest mode of the waves that double the cell, at the zone-boundary point q = (1, 0, 0) ≡ (0, 1, 0), is 12 cm⁻¹, moving the atoms mostly along a, with 90% of its kinetic energy on Tl (56% on Tl3 and 32% on Tl1). Under 40 cm⁻¹ the fit can be off by tens of cm⁻¹, and can hide a weak instability. A mode can be low because its atoms are heavy, so these shares needn't show which atom is held most loosely.", "At 600 K its phonons are strongly damped. Heat then also shifts their frequencies, which is left out, and can change the value by a third or more.", "A separate calculation of its harmonic spectrum, by frozen waves, found no imaginary mode at its own wavevectors.", "The remaining notes are on the crystal's structure and ground state.", "The crystal's relaxation began in space group P2_1/m with 44 atoms in the primitive cell, and ended within 0.03 Å of the higher symmetry of space group Cmcm.", "Learned potentials relaxed some other structures of this formula and put them higher, and DFT didn't calculate them, so one may still be lower.", "The ground state's band edges weren't searched for again with spin–orbit coupling, so its gap with that may be too wide."]}, "run_times": {"this_property": ["Drawing of randomly displaced supercells: 3 s on 4 vCPUs (AMD EPYC).", "r²SCAN single point, 40 runs: from 14 s (132 atoms, 2 k-points) to 68 s (220 atoms, 2 k-points) on 16 vCPUs, summing to 21 min.", "r²SCAN DFPT permittivity and Born charges with their ground state (44 atoms, 16 k-points, further k-points of its own for the field's response): 2.7 min on 16 vCPUs (AMD EPYC).", "phono3py and FourPhonon, phonon Boltzmann transport with three-phonon scattering and randomly sampled four-phonon processes, after a fit of force constants to given forces (44 atoms, 90 three-phonon q-points): 8.8 min on 16 vCPUs (AMD EPYC).", "Together these used 8.7 vCPU-hours."]}}